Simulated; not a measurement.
{"formula": "CdO", "space_group": "P4_2/mnm", "property": "orbital make-up of the electronic states", "method": {"name": "r²SCAN, with Löwdin's projections of the states", "program": "our DFT code", "known_error": "In our tests on 61 crystals, our DFT code and VASP agreed within 0.05 eV on a centre and 1 point on a share nine times in ten, but another choice of orbitals often changes a share by 10 to 60% of itself, and typically moves a centre by 0.1 eV, or by 0.3 for an early metal's d and 0.7 for a metal's p."}, "notes": ["Our DFT code projects the states on free atoms' orbitals, made orthogonal by Löwdin's method, and our own script averages over energy, so counts and shares are approximate.", "A shell's centre is the mean energy of the middle 80% of its filled states, over all its element's atoms, and its marks are the means around their 10% and 90% points. Its count includes its share of the bonds, so a formally empty shell has one too.", "What a shell has below the lowest energy that is counted, as in the 2s bands of N, O and F, is left out, so its count can be short.", "In our tests against measurement (in arXiv:1505.05245 and arXiv:2007.11150), r²SCAN put the d states of Zn and Cd 1.6 to 3.2 eV too high.", "Energies are from the valence-band top, and states are counted down to −12 eV, or −17 for Cd 4d. A shell may have gaps between its marks, so its centre is a mean and needn't be a level. Weight in a distant band can pull a mark far out, and the centre too.", "The shares of the highest filled and the lowest empty state are means over any states that are degenerate with them. Those within 0.3 eV can differ, since a flatter band nearby can outweigh that state.", "The remaining notes are on the crystal's structure and ground state.", "The gap of an oxide of Zn, Cd, In or tetravalent Sn in r²SCAN is often half the real one."], "caution": "Some of these results are doubtful; see the notes after them.", "structure": {"cell": {"a": 6.09, "c": 3.662}, "sites": [["Cd", "4f", 0.1869, 0.1869, 0], ["O", "4g", 0.1794, 0.8206, 0]], "relaxed_in": "r²SCAN", "starting_structure": "a calculated one from the Alexandria database"}, "values": {"filled_shells": {"Cd 4d": {"electrons_per_atom": 9.9, "centre_eV": -6.57, "lower_mark_eV": -7.1, "upper_mark_eV": -5.0}, "O 2p": {"electrons_per_atom": 5.3, "centre_eV": -2.02, "lower_mark_eV": -5.6, "upper_mark_eV": -0.6}}, "shares_within_0.3_eV_of_the_valence_band_top_percent": {"O 2p": 84, "Cd 4d": 14, "the rest": 2}, "shares_within_0.3_eV_of_the_conduction_band_bottom_percent": {"O 2p": 15, "Cd 4d": 2, "the rest": 83}, "shares_of_the_highest_filled_state_percent": {"O 2p": 83, "Cd 4d": 16, "the rest": 1}, "shares_of_the_lowest_empty_state_percent": {"the rest": 100}}, "ground_state": {"method": "r²SCAN", "program": "our DFT code", "energy_above_hull_meV_per_atom": 107, "magnetic_order": "none"}, "notes_on_the_results": {"notes": ["At the conduction-band bottom the band is so light that few k-points lie near it, so the shares within 0.3 eV of it may be off by 10 points.", "The rest of the states lies in shells that aren't named, such as most elements' outer s, or in no orbital, as between the atoms. At the conduction-band bottom it is so large that the named shells are a poor description. Most metals' empty p shells aren't projected on, so their neighbours' counts and shares take in part of that weight.", "The remaining notes are on the crystal's structure and ground state.", "The crystal lies 107 meV per atom above another structure of this formula, a measured one (COD 9006671) in space group Fm-3m."]}, "run_times": {"this_property": ["Our DFT code, r²SCAN single point with density of states (8 atoms, 200 k-points, 1,215-point k-mesh for the density of states): 7 s on 16 vCPUs (AMD EPYC)."]}}